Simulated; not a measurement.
{"formula": "Ag2MgF5", "space_group": "Pbcn", "property": "magnetic ground state among collinear orders", "method": {"name": "r²SCAN", "program": "dft", "known_error": "On oxides and halides that come out as metals without a U in our tests, it told rightly whether a magnet has a net moment or is an antiferromagnet in 25 of 44, and gave moments to 32 of 38 that have no magnetic order. Its competing phases and elements may have used any of our builds. Put on one zero, their energies agreed within 0.13 meV per atom in nine of ten, but about one magnetic run in fifty ended in another state."}, "notes": ["The moments are spins alone, and a site's is that within a sphere whose radius is about 0.4 of its atom's shortest bond.", "A label such as F1 counts that element's sites, in the structure's order.", "Without a U, r²SCAN can turn an insulating oxide or halide with moments into a metal.", "r²SCAN can give a metal moments that are too large, or that the real one lacks, and can choose the wrong order."], "caution": "Some of these results are doubtful; see the notes after them.", "values": {"magnetic_order": "ferromagnetic", "kind_of_order_is_decided_in_this_method": true, "net_moment_μB_per_formula_unit": 1.0, "magnetisation_T": 0.1, "site_moments_μB": {"Ag": 0.31, "F1": 0.14, "F3": 0.11}, "spin_polarisation_at_fermi_level_percent": -100, "whole_band_gap_of_the_insulating_spin_eV": 2.57, "list_of_orders": [{"order": "parallel spins", "energy_meV_per_magnetic_atom": 0}, {"order": "spins opposed in all of the Ag–Ag pairs at 2.94 Å, none at 3.61 Å and none at 4.05 Å", "energy_meV_per_magnetic_atom": 7.1}, {"order": "spins opposed in none of the Ag–Ag pairs at 2.94 Å, all at 3.61 Å and none at 4.05 Å", "energy_meV_per_magnetic_atom": 15.3}, {"order": "spins opposed in half of the Ag–Ag pairs at 2.94 Å, none at 3.61 Å and half at 4.05 Å", "energy_meV_per_magnetic_atom": 18.5}]}, "structure": {"cell": {"a": 8.228, "b": 10.079, "c": 5.485}, "sites": [["Ag", "8d", 0.1305, 0.1389, 0.0676], ["Mg", "4c", 0, 0.5639, 0.25], ["F", "4c", 0, 0.963, 0.25], ["F", "8d", 0.1117, 0.4229, 0.4297], ["F", "8d", 0.1822, 0.3118, 0.8461]], "relaxed_in": "r²SCAN", "starting_structure": "a calculated one from the Alexandria database"}, "ground_state": {"method": "r²SCAN", "program": "dft", "energy_above_hull_meV_per_atom": 104}, "notes_on_the_results": {"notes": ["By their coarse meshes of k-points, the list's energies can be several meV off.", "The polarisation is averaged over about 0.1 eV, and is negative since it favours the minority spin.", "This is the lowest state found from 11 collinear starts. The list's distances and energies, per Ag, are from rougher runs with fewer k-points, on the structure relaxed from parallel spins. With the full k-points, and relaxed only where that promised a gain, the best other state lies 6.8 meV per Ag higher. The list leaves out further states, from +18.6 up.", "It is a half-metal, with its gap in the majority spin."]}}